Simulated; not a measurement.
{"formula": "ZrFe5", "space_group": "P6/mmm", "property": "magnetic moments under pressure", "method": {"name": "r²SCAN, from cells of slightly less and more volume with the shape and atoms relaxed, at 0 K", "program": "dft", "known_error": "In our tests of r²SCAN on three strongly magnetic metals, the net moment's fall with pressure was within 12% of the measured one in two of them, but three times too small in YFe₂, and in 29 crystals whose d ln m/d ln V was 1 or more, another meta-GGA found no magnetic order in half, and typically differed by a factor of two in the rest."}, "notes": ["The remaining notes are on the crystal's structure and ground state.", "r²SCAN puts the magnetic metals Cr, Fe and Co too low in energy beside many of their compounds, so one that has been made can seem unstable, most of all where that element is among its competing phases.", "r²SCAN can give a metal moments that are too large, or that the real one lacks, and can choose the wrong order."], "values": {"log_moment_slope_with_log_volume": 0.77, "hydrostatic_bulk_modulus_GPa": 152}, "structure": {"cell": {"a": 4.912, "c": 3.983}, "sites": [["Zr", "1a", 0, 0, 0], ["Fe", "2c", "1/3", "2/3", 0], ["Fe", "3g", 0.5, 0, 0.5]], "relaxed_in": "r²SCAN", "starting_structure": "a calculated one from the Alexandria database"}, "ground_state": {"method": "r²SCAN", "program": "dft", "energy_above_hull_meV_per_atom": 88, "magnetic_order": "ferrimagnetic"}, "notes_on_the_results": {"notes": ["With 2% less and more volume (steps of 0.02 in ln V), and the shape and atoms relaxed, in the same magnetic order, the pressure changes by +3.15 and −2.92 GPa, which is a bulk modulus of 152 GPa. Each 1% of volume changes a by 0.36% and c by 0.28%.", "The integral of the spin density's size, which is 2.51 μB per atom, changes by −1.58% when squeezed and by +1.51% when stretched, so d ln m/d ln V is 0.77. The net moment changes by −0.113 and +0.092 μB per formula unit.", "The remaining notes are on the crystal's structure and ground state.", "The crystal lies 88 meV per atom above another structure of this formula, one built by analogy with a form of ZrNi₅, in space group F-43m."]}, "run_times": {"this_property": ["r²SCAN relaxation in a fixed cell, 5 runs (6 atoms, 1,300 k-points, spin-polarised, 1 step): 7 to 20 s each on 16 vCPUs (Intel Xeon), summing to 61 s."]}}